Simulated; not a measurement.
{"formula": "Zr2Rh2Sn", "space_group": "P4/mbm", "property": "orbital make-up of the electronic states", "method": {"name": "r²SCAN, with Löwdin's projections of the states", "program": "our DFT code", "known_error": "In our tests on 61 crystals, our DFT code and VASP agreed within 0.05 eV on a centre and 1 point on a share nine times in ten, but another choice of orbitals often changes a share by 10 to 60% of itself, and typically moves a centre by 0.1 eV, or by 0.3 for an early metal's d and 0.7 for a metal's p."}, "notes": ["Our DFT code projects the states on free atoms' orbitals, made orthogonal by Löwdin's method, and our own script averages over energy, so counts and shares are approximate.", "A shell's centre is the mean energy of the middle 80% of its filled states, over all its element's atoms, and its marks are the means around their 10% and 90% points. Its count includes its share of the bonds, so a formally empty shell has one too.", "Energies are from the Fermi level, and states are counted down to −12 eV, or −17 for Zr 4d, Sn 5s and Sn 5p. A shell may have gaps between its marks, so its centre is a mean and needn't be a level. Weight in a distant band can pull a mark far out, and the centre too.", "Densities of states are of both spins, and are converged to about 5%, except beside narrow peaks and in dips. Those at the Fermi level are averaged over about 0.1 eV, so beside a steep edge they take in its tail.", "The rest of the states lies in shells that aren't named, such as most elements' outer s, or in no orbital, as between the atoms. Most metals' empty p shells aren't projected on, so their neighbours' counts and shares take in part of that weight.", "These states are calculated without spin–orbit coupling, which would split Sn 5p."], "values": {"filled_shells": {"Zr 4d": {"electrons_per_atom": 2.9, "centre_eV": -2.63, "lower_mark_eV": -4.8, "upper_mark_eV": -0.5}, "Rh 4d": {"electrons_per_atom": 8.4, "centre_eV": -2.82, "lower_mark_eV": -4.3, "upper_mark_eV": -1.2}, "Sn 5s": {"electrons_per_atom": 1.4, "centre_eV": -7.94, "lower_mark_eV": -9.4, "upper_mark_eV": -2.9}, "Sn 5p": {"electrons_per_atom": 2.8, "centre_eV": -3.25, "lower_mark_eV": -5.5, "upper_mark_eV": -0.7}}, "states_at_the_fermi_level_per_eV_per_atom": 0.45, "mean_states_per_eV_per_atom_in_ranges_from_the_fermi_level": {"−1.5 to 0 eV": 0.73, "−0.3 to 0 eV": 0.53, "0 to 0.3 eV": 0.38, "0 to 1.5 eV": 0.48}, "shares_at_the_fermi_level_percent": {"Zr 4d": 51, "Rh 4d": 26, "Sn 5p": 10, "Sn 5s": 1, "the rest": 12}, "states_at_the_fermi_level_per_eV_per_atom_of_its_element": {"Zr 4d": 0.58, "Rh 4d": 0.29, "Sn 5s": 0.031, "Sn 5p": 0.22}}, "structure": {"cell": {"a": 7.537, "c": 3.284}, "sites": [["Zr", "4g", 0.1681, 0.6681, 0], ["Rh", "4h", 0.3694, 0.8694, 0.5], ["Sn", "2b", 0, 0, 0.5]], "relaxed_in": "r²SCAN", "starting_structure": "a calculated one from the Alexandria database"}, "ground_state": {"method": "r²SCAN", "program": "our DFT code", "energy_above_hull_meV_per_atom": 30, "magnetic_order": "none"}, "notes_on_the_results": {"notes": ["Within 1.5 eV of the Fermi level the density of states, per eV and atom and averaged over about 0.1 eV, is highest (1.05) at the upper end of that range. Within 1.5 eV of the Fermi level it is lowest (0.30) at +1.15 eV."]}, "run_times": {"this_property": ["Our DFT code, r²SCAN single point with density of states (10 atoms, 275 k-points, 1,620-point k-mesh for the density of states): 18 s on 16 vCPUs (AMD EPYC)."]}}